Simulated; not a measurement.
{"formula": "CsPbYI6", "space_group": "P312", "property": "relaxed structure and formation energy", "method": {"name": "r²SCAN+rVV10", "program": "dft"}, "notes": ["The values with spin–orbit coupling rest on a further run, with no atom moved. All the others leave it out. In our tests on four compounds of Pb, formation energies lay 0.12 eV per atom below measured enthalpies on average without the coupling, and 0.03 below with it.", "The hull is built from a list of measured and predicted phases of these elements, in the same method. Most of those were relaxed by a learned potential and then loosely by DFT, which in a few left the potential's cell as it was.", "In our tests the cohesive energies of 22 transition metals missed by 0.4 eV per atom on average, and a compound carries its elements' errors in proportion.", "Without spin–orbit coupling, which lowers free atoms of Tl, Pb, Bi and Po, the cohesive energy is too high.", "The formation energy is relative to bcc Cs, fcc Pb, hcp Y (ferromagnetic in r²SCAN+rVV10, unlike the real metal; the moments lower that metal by about 40 meV per Y atom) and solid I₂.", "Our list of phases has no other structure of this formula, so none was compared.", "The gap of a halide in r²SCAN+rVV10 is typically 25 to 35% too narrow, by our tests.", "With spin–orbit coupling a gap in r²SCAN+rVV10 is usually too narrow, so it needn't be nearer the real one than the gap without."], "structure": {"cell": {"a": 8.143, "c": 7.832}, "sites": [["Cs", "1a", 0, 0, 0], ["Pb", "1d", "1/3", "2/3", 0.5], ["Y", "1f", "2/3", "1/3", 0.5], ["I", "6l", 0.39, 0.0168, 0.732]], "relaxed_in": "r²SCAN+rVV10", "before_relaxation": {"source": "a calculated one from the Alexandria database", "space_group": "P312", "cell": {"a": 8.206, "c": 8.452}, "sites": [["Cs", "1a", 0, 0, 0], ["Pb", "1d", "1/3", "2/3", 0.5], ["Y", "1f", "2/3", "1/3", 0.5], ["I", "6l", 0.3834, 0.0187, 0.7136]]}}, "values": {"formation_energy_eV_per_atom": -1.341, "energy_above_hull_meV_per_atom": 45, "cohesive_energy_eV_per_atom": 3.22, "band_gap_eV": 3.5, "gap_is_direct": true, "least_direct_gap_eV": 3.5, "density_g_per_cm3": 4.39, "volume_Å3_per_atom": 49.98, "magnetic_order": "none", "formation_energy_with_spin_orbit_eV_per_atom": -1.299, "band_gap_with_spin_orbit_eV": 2.7, "least_direct_gap_with_spin_orbit_eV": 2.7, "dimensions_of_bonding": 3, "is_polar": false, "nearest_neighbours_Å": {"Y–I": 3.04, "Pb–I": 3.21, "Cs–I": 3.75}, "neighbours": {"Cs": "6 I at 3.75 Å [CsI₆ octahedron, angles 86 to 92°]", "Pb": "6 I at 3.21 Å [PbI₆ octahedron, angles 80 to 100°]", "Y": "6 I at 3.04 Å [YI₆ octahedron, angles 85 to 100°]", "I": "1 Y at 3.04 Å, 1 Pb at 3.21 Å and 1 Cs at 3.75 Å"}, "lowest_mixture_of_other_formulas": [{"formula": "CsPbI3", "space_group": "Pnma", "share_of_atoms": 0.556, "formation_energy_eV_per_atom": -1.196, "structure_is_from": "the Materials Project"}, {"formula": "YI3", "space_group": "R-3", "share_of_atoms": 0.444, "formation_energy_eV_per_atom": -1.624, "structure_is_from": "the Materials Project"}], "energy_above_that_mixture_meV_per_atom": 45}, "notes_on_the_results": {"notes": ["DFT reaches this structure both by itself and after a learned potential has taken the relaxation's first steps. No distortion of lower symmetry was looked for, except any that an order of spins or orbitals brings, so the crystal may be unstable against one.", "Through its 6 I, Pb shares edges with 3 Y. Through its 6 I, Y shares edges with 3 Pb. That count leaves out Cs.", "No moments survive from a start with parallel spins.", "The band gap is direct, at a point near k = (0.33, 0.33, 0.32). Here k is in the reciprocal axes of the conventional cell."], "on_the_method": {"known_error": "On compounds with a large volume per atom in our tests, it missed measured formation enthalpies by 0.06 eV per atom and volumes by 1.7% on average. Its competing phases and elements may have used any of our builds. Put on one zero, their energies agreed within 0.13 meV per atom in nine of ten, but about one magnetic run in fifty ended in another state."}}, "run_times": {"relaxation_and_ground_state": ["The learned potential PET-MAD, first guess at the structure, which DFT may not use (9 atoms): 11 s on 4 vCPUs (AMD EPYC).", "r²SCAN+rVV10 single point, 3 runs (9 atoms, 3×3×3 k-mesh): from 17 s to 34 s (spin-polarised) on 4 vCPUs (Intel Xeon), summing to 84 s.", "r²SCAN+rVV10 relaxation, 4 runs (9 atoms, 3×3×3 k-mesh): from 19 s (2 steps) to 76 s (9 steps) on 4 vCPUs (Intel Xeon), summing to 2.9 min.", "r²SCAN+rVV10 relaxation (9 atoms, 96 k-points, 2 steps): 13 s on 16 vCPUs (Intel Xeon).", "r²SCAN+rVV10 single point with band energies, 3 runs (9 atoms, 3×3×3 k-mesh): from 15 s (bands at 40 k-points) to 30 s (bands at 75 k-points) on 16 vCPUs (Intel Xeon), summing to 60 s.", "r²SCAN+rVV10+SOC single point with band energies, 2 runs (9 atoms, 3×3×3 k-mesh): 19 s (with a search for the band edges over many further k-points) and 22 s (bands at 11 k-points) on 16 vCPUs (Intel Xeon).", "Together these used 48 vCPU-minutes."]}}